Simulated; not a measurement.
{"material": "amorphous La₀.₉Tm₀.₁O₁.₅ on 4H-SiC", "family": "amorphous insulators on GaN and silicon carbide", "design": {"channel": "4H-SiC", "host": "La", "guest": "Tm", "share": 0.1, "nitrogen": 0}, "what": "one periodic stack of partly crystallised La₀.₉Tm₀.₁O₁.₅ and 4H-SiC(0001), with two interfaces", "formula": "La31Tm3C120H24O63Si120", "method": "Quenched from the melt with the learned potential PET-MAD, and partly relaxed in r²SCAN (our DFT code) with the channel's inner planes held. The barriers use this stack's line-up, HSE06 edges for the channel, and dielectric-dependent PBE0 edges for the vibrating glass. The channel is two mirrored halves, whose backs are capped with hydrogen and face each other across a gap.", "check_against_measurements": {"summary": "Barriers for holes were compared with 18 photoemission values from three groups, mostly of simple oxides on GaN. A change of insulator within one group's values was 0.63 eV off, against 1.03 eV for predicting no change, but among the metal oxides alone it was hardly better than predicting no change. Barriers for electrons failed the same check (1.6 eV off, no better than no change), and oxynitrides, the interface's own dipole and the other properties are unchecked.", "properties": {"barrier for holes": {"bar": "missed, with an error in a change of 0.63 eV, where 0.5 was allowed and predicting no change gives 1.03", "least_change_taken_as_resolved": "0.65 eV"}}, "failed": {"barrier for electrons": "an error in a change of 1.63 eV, against a bar of 0.50 and 1.60 for predicting no change"}}, "known_limit": "Against 12 measured cases on GaN and SiC, ten of this method's conduction edges were within about 0.8 eV, as often high as low. MgO's was about 3 eV too low, and that of an oxide of Al and Ti 1.5 eV too high. So a change in the barrier for electrons between insulators was no better than predicting none. Where our DFT code holds a lanthanide's 4f shell in the core, it uses pslibrary's PAW files with an added f projector. That projector was set by agreement with VASP, so a repeat in VASP isn't wholly independent.", "caveats": ["The learned potential treated Tm as Lu. DFT has Tm with its 4f shell in the core, so the edges leave out any 4f levels.", "By our own rule, a cell is partly crystallised if its cations' strongest Bragg peak is over half a perfect crystal's. Glassy ones have 0.15 to 0.4 of it, and some lie between.", "The hybrid's gaps of these glasses can miss those of real films by about 2 eV either way. Silica's is 9.9 eV against a measured 8.9 (Afanas'ev and Stesmans, 2000), and MgO's barriers on GaN are 2.3 eV for holes and 0.1 for electrons, against a measured 1.2 and 2.8 (Supardan and colleagues, 2019)."], "caution": "Some of these results are doubtful; see the notes after them.", "quench_ps": 13.8, "partly_crystallised": true, "strongest_bragg_peak_of_the_cations": 0.512, "barriers_ev": {"electrons": 0.328, "holes": 1.614}, "r2scan_gap_at_one_k_point_ev": 1.708, "largest_force_left_ev_angstrom": 0.238, "structure_from_learned_potential": {"lattice_angstrom": [[9.228, 5.328, 0.0], [-9.228, 5.328, 0.0], [0.0, 0.0, 46.089]], "sites_fractional": [["Si", 0.0035, 0.5067, 0.5945], ["Si", 0.1718, 0.8428, 0.5933], ["Si", 0.0005, 0.0011, 0.5913], ["Si", 0.1646, 0.3362, 0.5951], ["Si", 0.3355, 0.6751, 0.5956], ["Si", 0.3319, 0.1698, 0.5957], ["Si", 0.4972, 0.4999, 0.5958], ["Si", 0.6718, 0.8298, 0.5948], ["Si", 0.5024, 0.0064, 0.5959], ["Si", 0.6689, 0.3366, 0.5969], ["Si", 0.8406, 0.6698, 0.5952], ["Si", 0.8326, 0.1641, 0.5947], ["C", 0.1694, 0.6725, 0.5806], ["C", 0.3383, 0.0074, 0.5806], ["C", 0.1678, 0.1712, 0.5807], ["C", 0.3323, 0.5036, 0.5818], ["C", 0.5054, 0.8385, 0.5821], ["C", 0.5006, 0.3348, 0.5822], ["C", 0.6683, 0.6633, 0.5813], ["C", 0.833, 0.9995, 0.5801], ["C", 0.6688, 0.1703, 0.5816], ["C", 0.8345, 0.5013, 0.5813], ["C", 0.0017, 0.8357, 0.5798], ["C", 0.9989, 0.3349, 0.5814], ["Si", 0.1672, 0.6675, 0.54], ["Si", 0.3348, 0.0017, 0.54], ["Si", 0.1669, 0.1673, 0.5398], ["Si", 0.3331, 0.5007, 0.5405], ["Si", 0.5008, 0.8343, 0.5407], ["Si", 0.5004, 0.3335, 0.5408], ["Si", 0.6666, 0.6654, 0.5403], ["Si", 0.833, 0.9997, 0.5395], ["Si", 0.6668, 0.1675, 0.5405], ["Si", 0.8329, 0.4998, 0.5404], ["Si", 0.9999, 0.8334, 0.5394], ["Si", 0.9996, 0.3337, 0.5403], ["C", 0.1667, 0.5, 0.5264], ["C", 0.3333, 0.8333, 0.5264], ["C", 0.1667, 1.0, 0.5264], ["C", 0.3333, 0.3333, 0.5264], ["C", 0.5, 0.6667, 0.5264], ["C", 0.5, 0.1667, 0.5264], ["C", 0.6667, 0.5, 0.5264], ["C", 0.8333, 0.8333, 0.5264], ["C", 0.6667, 1.0, 0.5264], ["C", 0.8333, 0.3333, 0.5264], ["C", 0.0, 0.6667, 0.5264], ["C", 0.0, 0.1667, 0.5264], ["Si", 0.1667, 0.5, 0.4853], ["Si", 0.3333, 0.8333, 0.4853], ["Si", 0.1667, 1.0, 0.4853], ["Si", 0.3333, 0.3333, 0.4853], ["Si", 0.5, 0.6667, 0.4853], ["Si", 0.5, 0.1667, 0.4853], ["Si", 0.6667, 0.5, 0.4853], ["Si", 0.8333, 0.8333, 0.4853], ["Si", 0.6667, 1.0, 0.4853], ["Si", 0.8333, 0.3333, 0.4853], ["Si", 0.0, 0.6667, 0.4853], ["Si", 0.0, 0.1667, 0.4853], ["C", 0.1667, 0.6667, 0.4717], ["C", 0.3333, 0.0, 0.4717], ["C", 0.1667, 0.1667, 0.4717], ["C", 0.3333, 0.5, 0.4717], ["C", 0.5, 0.8333, 0.4717], ["C", 0.5, 0.3333, 0.4717], ["C", 0.6667, 0.6667, 0.4717], ["C", 0.8333, 0.0, 0.4717], ["C", 0.6667, 0.1667, 0.4717], ["C", 0.8333, 0.5, 0.4717], ["C", 0.0, 0.8333, 0.4717], ["C", 0.0, 0.3333, 0.4717], ["Si", 0.1667, 0.6667, 0.4307], ["Si", 0.3333, 0.0, 0.4307], ["Si", 0.1667, 0.1667, 0.4307], ["Si", 0.3333, 0.5, 0.4307], ["Si", 0.5, 0.8333, 0.4307], ["Si", 0.5, 0.3333, 0.4307], ["Si", 0.6667, 0.6667, 0.4307], ["Si", 0.8333, 0.0, 0.4307], ["Si", 0.6667, 0.1667, 0.4307], ["Si", 0.8333, 0.5, 0.4307], ["Si", 0.0, 0.8333, 0.4307], ["Si", 0.0, 0.3333, 0.4307], ["C", 1.0, 0.5, 0.4172], ["C", 0.1667, 0.8333, 0.4172], ["C", 0.0, 0.0, 0.4172], ["C", 0.1667, 0.3333, 0.4172], ["C", 0.3333, 0.6667, 0.4172], ["C", 0.3333, 0.1667, 0.4172], ["C", 0.5, 0.5, 0.4172], ["C", 0.6667, 0.8333, 0.4172], ["C", 0.5, 1.0, 0.4172], ["C", 0.6667, 0.3333, 0.4172], ["C", 0.8333, 0.6667, 0.4172], ["C", 0.8333, 0.1667, 0.4172], ["Si", 1.0, 0.5, 0.3761], ["Si", 0.1667, 0.8333, 0.3761], ["Si", 0.0, 0.0, 0.3761], ["Si", 0.1667, 0.3333, 0.3761], ["Si", 0.3333, 0.6667, 0.3761], ["Si", 0.3333, 0.1667, 0.3761], ["Si", 0.5, 0.5, 0.3761], ["Si", 0.6667, 0.8333, 0.3761], ["Si", 0.5, 1.0, 0.3761], ["Si", 0.6667, 0.3333, 0.3761], ["Si", 0.8333, 0.6667, 0.3761], ["Si", 0.8333, 0.1667, 0.3761], ["C", 0.1667, 0.6667, 0.3624], ["C", 0.3333, 0.0, 0.3624], ["C", 0.1667, 0.1667, 0.3624], ["C", 0.3333, 0.5, 0.3624], ["C", 0.5, 0.8333, 0.3624], ["C", 0.5, 0.3333, 0.3624], ["C", 0.6667, 0.6667, 0.3624], ["C", 0.8333, 0.0, 0.3624], ["C", 0.6667, 0.1667, 0.3624], ["C", 0.8333, 0.5, 0.3624], ["C", 0.0, 0.8333, 0.3624], ["C", 0.0, 0.3333, 0.3624], ["H", 0.1667, 0.6667, 0.3392], ["H", 0.3333, 0.0, 0.3392], ["H", 0.1667, 0.1667, 0.3392], ["H", 0.3333, 0.5, 0.3392], ["H", 0.5, 0.8333, 0.3392], ["H", 0.5, 0.3333, 0.3392], ["H", 0.6667, 0.6667, 0.3392], ["H", 0.8333, 0.0, 0.3392], ["H", 0.6667, 0.1667, 0.3392], ["H", 0.8333, 0.5, 0.3392], ["H", 0.0, 0.8333, 0.3392], ["H", 0.0, 0.3333, 0.3392], ["Si", 0.0035, 0.5042, 0.0006], ["Si", 0.1617, 0.8319, 0.0], ["Si", 0.9934, 0.993, 0.0011], ["Si", 0.1659, 0.3344, 0.9985], ["Si", 0.3326, 0.6689, 0.0001], ["Si", 0.3262, 0.1633, 0.9984], ["Si", 0.5027, 0.499, 0.9984], ["Si", 0.6659, 0.8335, 0.9992], ["Si", 0.4971, 0.9996, 0.9972], ["Si", 0.6689, 0.3333, 0.9985], ["Si", 0.8346, 0.665, 0.0053], ["Si", 0.8338, 0.1668, 0.9987], ["C", 0.1679, 0.6693, 0.0145], ["C", 0.3315, 0.9994, 0.0124], ["C", 0.162, 0.165, 0.013], ["C", 0.3351, 0.5003, 0.0124], ["C", 0.5004, 0.8354, 0.0128], ["C", 0.4989, 0.331, 0.0121], ["C", 0.6649, 0.6663, 0.0137], ["C", 0.8304, 0.9992, 0.0137], ["C", 0.6652, 0.1652, 0.0122], ["C", 0.8328, 0.4966, 0.0146], ["C", 0.9999, 0.8328, 0.0158], ["C", 0.0002, 0.334, 0.0131], ["Si", 0.1672, 0.6673, 0.0548], ["Si", 0.3335, 0.0001, 0.0539], ["Si", 0.166, 0.1667, 0.0542], ["Si", 0.3336, 0.4998, 0.054], ["Si", 0.5003, 0.8343, 0.0541], ["Si", 0.4996, 0.3326, 0.0538], ["Si", 0.6661, 0.6666, 0.0549], ["Si", 0.8325, 0.0002, 0.0545], ["Si", 0.666, 0.1661, 0.0538], ["Si", 0.833, 0.4991, 0.0552], ["Si", 0.0002, 0.8333, 0.0558], ["Si", 0.0002, 0.3332, 0.0542], ["C", 0.1667, 0.5, 0.0682], ["C", 0.3333, 0.8333, 0.0682], ["C", 0.1667, 1.0, 0.0682], ["C", 0.3333, 0.3333, 0.0682], ["C", 0.5, 0.6667, 0.0682], ["C", 0.5, 0.1667, 0.0682], ["C", 0.6667, 0.5, 0.0682], ["C", 0.8333, 0.8333, 0.0682], ["C", 0.6667, 1.0, 0.0682], ["C", 0.8333, 0.3333, 0.0682], ["C", 0.0, 0.6667, 0.0682], ["C", 0.0, 0.1667, 0.0682], ["Si", 0.1667, 0.5, 0.1093], ["Si", 0.3333, 0.8333, 0.1093], ["Si", 0.1667, 1.0, 0.1093], ["Si", 0.3333, 0.3333, 0.1093], ["Si", 0.5, 0.6667, 0.1093], ["Si", 0.5, 0.1667, 0.1093], ["Si", 0.6667, 0.5, 0.1093], ["Si", 0.8333, 0.8333, 0.1093], ["Si", 0.6667, 1.0, 0.1093], ["Si", 0.8333, 0.3333, 0.1093], ["Si", 0.0, 0.6667, 0.1093], ["Si", 0.0, 0.1667, 0.1093], ["C", 0.1667, 0.6667, 0.1229], ["C", 0.3333, 0.0, 0.1229], ["C", 0.1667, 0.1667, 0.1229], ["C", 0.3333, 0.5, 0.1229], ["C", 0.5, 0.8333, 0.1229], ["C", 0.5, 0.3333, 0.1229], ["C", 0.6667, 0.6667, 0.1229], ["C", 0.8333, 0.0, 0.1229], ["C", 0.6667, 0.1667, 0.1229], ["C", 0.8333, 0.5, 0.1229], ["C", 0.0, 0.8333, 0.1229], ["C", 0.0, 0.3333, 0.1229], ["Si", 0.1667, 0.6667, 0.1639], ["Si", 0.3333, 0.0, 0.1639], ["Si", 0.1667, 0.1667, 0.1639], ["Si", 0.3333, 0.5, 0.1639], ["Si", 0.5, 0.8333, 0.1639], ["Si", 0.5, 0.3333, 0.1639], ["Si", 0.6667, 0.6667, 0.1639], ["Si", 0.8333, 0.0, 0.1639], ["Si", 0.6667, 0.1667, 0.1639], ["Si", 0.8333, 0.5, 0.1639], ["Si", 0.0, 0.8333, 0.1639], ["Si", 0.0, 0.3333, 0.1639], ["C", 1.0, 0.5, 0.1774], ["C", 0.1667, 0.8333, 0.1774], ["C", 0.0, 0.0, 0.1774], ["C", 0.1667, 0.3333, 0.1774], ["C", 0.3333, 0.6667, 0.1774], ["C", 0.3333, 0.1667, 0.1774], ["C", 0.5, 0.5, 0.1774], ["C", 0.6667, 0.8333, 0.1774], ["C", 0.5, 1.0, 0.1774], ["C", 0.6667, 0.3333, 0.1774], ["C", 0.8333, 0.6667, 0.1774], ["C", 0.8333, 0.1667, 0.1774], ["Si", 1.0, 0.5, 0.2185], ["Si", 0.1667, 0.8333, 0.2185], ["Si", 0.0, 0.0, 0.2185], ["Si", 0.1667, 0.3333, 0.2185], ["Si", 0.3333, 0.6667, 0.2185], ["Si", 0.3333, 0.1667, 0.2185], ["Si", 0.5, 0.5, 0.2185], ["Si", 0.6667, 0.8333, 0.2185], ["Si", 0.5, 1.0, 0.2185], ["Si", 0.6667, 0.3333, 0.2185], ["Si", 0.8333, 0.6667, 0.2185], ["Si", 0.8333, 0.1667, 0.2185], ["C", 0.1667, 0.6667, 0.2322], ["C", 0.3333, 0.0, 0.2322], ["C", 0.1667, 0.1667, 0.2322], ["C", 0.3333, 0.5, 0.2322], ["C", 0.5, 0.8333, 0.2322], ["C", 0.5, 0.3333, 0.2322], ["C", 0.6667, 0.6667, 0.2322], ["C", 0.8333, 0.0, 0.2322], ["C", 0.6667, 0.1667, 0.2322], ["C", 0.8333, 0.5, 0.2322], ["C", 0.0, 0.8333, 0.2322], ["C", 0.0, 0.3333, 0.2322], ["H", 0.1667, 0.6667, 0.2554], ["H", 0.3333, 0.0, 0.2554], ["H", 0.1667, 0.1667, 0.2554], ["H", 0.3333, 0.5, 0.2554], ["H", 0.5, 0.8333, 0.2554], ["H", 0.5, 0.3333, 0.2554], ["H", 0.6667, 0.6667, 0.2554], ["H", 0.8333, 0.0, 0.2554], ["H", 0.6667, 0.1667, 0.2554], ["H", 0.8333, 0.5, 0.2554], ["H", 0.0, 0.8333, 0.2554], ["H", 0.0, 0.3333, 0.2554], ["La", 0.0881, 0.768, 0.795], ["O", 0.0079, 0.5201, 0.9661], ["La", 0.6646, 0.9862, 0.9282], ["O", 0.8933, 0.3917, 0.856], ["O", 0.0111, 0.5183, 0.6297], ["O", 0.898, 0.1781, 0.9063], ["La", 0.8527, 0.3586, 0.7986], ["O", 0.2389, 0.8595, 0.8777], ["O", 0.9798, 0.9045, 0.8134], ["O", 0.247, 0.153, 0.896], ["O", 0.8425, 0.116, 0.7922], ["O", 0.8572, 0.1059, 0.6905], ["O", 0.5209, 0.5059, 0.9627], ["O", 0.1007, 0.5593, 0.8077], ["O", 0.8388, 0.5666, 0.911], ["La", 0.8875, 0.333, 0.6627], ["O", 0.6114, 0.2373, 0.8942], ["O", 0.9098, 0.3696, 0.7473], ["O", 0.4894, 0.9968, 0.6969], ["O", 0.671, 0.337, 0.6326], ["La", 0.7123, 0.1437, 0.7288], ["O", 0.1688, 0.3383, 0.9629], ["O", 0.8105, 0.7763, 0.7515], ["O", 0.9728, 0.9603, 0.9664], ["O", 0.3995, 0.2299, 0.8286], ["La", 0.7359, 0.4972, 0.8681], ["O", 0.5667, 0.8022, 0.8164], ["La", 0.3536, 0.5322, 0.9301], ["O", 0.3186, 0.6128, 0.7427], ["O", 0.1052, 0.525, 0.6895], ["La", 0.1227, 0.5991, 0.8611], ["O", 0.4744, 0.7542, 0.9099], ["Tm", 0.0442, 0.1219, 0.798], ["O", 0.491, 0.4607, 0.8957], ["O", 0.684, 0.3439, 0.9632], ["O", 0.6445, 0.1516, 0.8271], ["La", 0.8271, 0.5416, 0.7327], ["La", 0.0702, 0.1284, 0.9313], ["La", 0.738, 0.7186, 0.8029], ["O", 0.344, 0.8533, 0.7872], ["O", 0.1396, 0.827, 0.9652], ["Tm", 0.5443, 0.7457, 0.8642], ["O", 0.3163, 0.1721, 0.631], ["O", 0.1801, 0.9933, 0.6861], ["O", 0.6903, 0.82, 0.6296], ["O", 0.1757, 0.0704, 0.7664], ["O", 0.0627, 0.1604, 0.8444], ["O", 0.833, 0.5583, 0.7861], ["La", 0.8978, 0.3837, 0.9286], ["O", 0.7117, 0.7007, 0.8548], ["O", 0.8282, 0.1451, 0.6298], ["La", 0.4173, 0.2713, 0.7789], ["O", 0.8651, 0.6791, 0.6302], ["O", 0.3341, 0.5673, 0.8501], ["La", 0.0893, 0.1145, 0.6588], ["O", 0.9025, 0.8999, 0.9078], ["La", 0.3327, 0.5945, 0.797], ["La", 0.3079, 0.5198, 0.6642], ["O", 0.1475, 0.551, 0.9101], ["La", 0.0849, 0.7263, 0.6645], ["Tm", 0.5883, 0.9908, 0.7933], ["La", 0.4923, 0.2895, 0.9302], ["La", 0.261, 0.7966, 0.9296], ["La", 0.3031, 0.3257, 0.8597], ["O", 0.708, 0.3052, 0.6939], ["La", 0.0286, 0.9302, 0.7278], ["O", 0.3305, 0.6761, 0.9649], ["O", 0.3368, 0.6888, 0.6307], ["La", 0.5718, 0.675, 0.7345], ["O", 0.6701, 0.8257, 0.9637], ["O", 0.1989, 0.3381, 0.7814], ["O", 0.2002, 0.2985, 0.6924], ["O", 0.9677, 0.6849, 0.8475], ["O", 0.1547, 0.3293, 0.6307], ["O", 0.5047, 0.0187, 0.6315], ["La", 0.6818, 0.6006, 0.6643], ["O", 0.4916, 0.9947, 0.9612], ["La", 0.0257, 0.9068, 0.8653], ["La", 0.6304, 0.9363, 0.6626], ["O", 0.6174, 0.9704, 0.8745], ["La", 0.8375, 0.1539, 0.8577], ["La", 0.3399, 0.8391, 0.7352], ["La", 0.1257, 0.3877, 0.7322], ["O", 0.8988, 0.7097, 0.6933], ["O", 0.607, 0.5001, 0.7133], ["O", 0.487, 0.4981, 0.6312], ["O", 0.8369, 0.1648, 0.9634], ["O", 0.516, 0.5299, 0.7812], ["O", 0.3103, 0.16, 0.9632], ["La", 0.4612, 0.0729, 0.8603], ["O", 0.5805, 0.9056, 0.7493], ["O", 0.5907, 0.1881, 0.7677], ["La", 0.467, 0.1632, 0.6674], ["O", 0.5416, 0.706, 0.6847], ["La", 0.8089, 0.7224, 0.9417], ["O", 0.177, 0.8669, 0.6276], ["O", 0.0882, 0.7596, 0.7436]]}, "structure_after_r2scan": {"lattice_angstrom": [[9.228, 5.328, 0.0], [-9.228, 5.328, 0.0], [0.0, 0.0, 46.089]], "sites_fractional": [["Si", 0.0015, 0.5055, 0.5951], ["Si", 0.1707, 0.8439, 0.5935], ["Si", 0.9992, 0.9994, 0.5852], ["Si", 0.1642, 0.3361, 0.5958], ["Si", 0.3336, 0.673, 0.5963], ["Si", 0.338, 0.1695, 0.596], ["Si", 0.4998, 0.5003, 0.5952], ["Si", 0.6699, 0.8277, 0.5938], ["Si", 0.5039, 0.0034, 0.5963], ["Si", 0.6685, 0.3368, 0.5971], ["Si", 0.8384, 0.6688, 0.5942], ["Si", 0.8327, 0.165, 0.5947], ["C", 0.1681, 0.6725, 0.5814], ["C", 0.3396, 0.0057, 0.581], ["C", 0.1685, 0.1692, 0.5819], ["C", 0.3322, 0.5024, 0.5823], ["C", 0.5036, 0.8356, 0.5821], ["C", 0.5013, 0.3347, 0.5817], ["C", 0.6681, 0.6633, 0.5804], ["C", 0.8322, 0.9997, 0.5797], ["C", 0.6685, 0.1696, 0.582], ["C", 0.834, 0.5005, 0.5812], ["C", 0.0011, 0.8346, 0.5789], ["C", 0.9994, 0.3349, 0.5817], ["Si", 0.1673, 0.6677, 0.5404], ["Si", 0.3358, 0.0015, 0.5403], ["Si", 0.1678, 0.1677, 0.5394], ["Si", 0.3328, 0.5009, 0.5408], ["Si", 0.5, 0.8334, 0.5408], ["Si", 0.501, 0.3333, 0.5407], ["Si", 0.6661, 0.6648, 0.54], ["Si", 0.8322, 0.9997, 0.5387], ["Si", 0.6668, 0.1678, 0.5408], ["Si", 0.8325, 0.4991, 0.5404], ["Si", 0.9996, 0.8323, 0.5384], ["Si", 0.9997, 0.3343, 0.5405], ["C", 0.1667, 0.5, 0.5264], ["C", 0.3333, 0.8333, 0.5264], ["C", 0.1667, 1.0, 0.5264], ["C", 0.3333, 0.3333, 0.5264], ["C", 0.5, 0.6667, 0.5264], ["C", 0.5, 0.1667, 0.5264], ["C", 0.6667, 0.5, 0.5264], ["C", 0.8333, 0.8333, 0.5264], ["C", 0.6667, 1.0, 0.5264], ["C", 0.8333, 0.3333, 0.5264], ["C", 0.0, 0.6667, 0.5264], ["C", 0.0, 0.1667, 0.5264], ["Si", 0.1667, 0.5, 0.4853], ["Si", 0.3333, 0.8333, 0.4853], ["Si", 0.1667, 1.0, 0.4853], ["Si", 0.3333, 0.3333, 0.4853], ["Si", 0.5, 0.6667, 0.4853], ["Si", 0.5, 0.1667, 0.4853], ["Si", 0.6667, 0.5, 0.4853], ["Si", 0.8333, 0.8333, 0.4853], ["Si", 0.6667, 1.0, 0.4853], ["Si", 0.8333, 0.3333, 0.4853], ["Si", 0.0, 0.6667, 0.4853], ["Si", 0.0, 0.1667, 0.4853], ["C", 0.1667, 0.6667, 0.4717], ["C", 0.3333, 0.0, 0.4717], ["C", 0.1667, 0.1667, 0.4717], ["C", 0.3333, 0.5, 0.4717], ["C", 0.5, 0.8333, 0.4717], ["C", 0.5, 0.3333, 0.4717], ["C", 0.6667, 0.6667, 0.4717], ["C", 0.8333, 0.0, 0.4717], ["C", 0.6667, 0.1667, 0.4717], ["C", 0.8333, 0.5, 0.4717], ["C", 0.0, 0.8333, 0.4717], ["C", 0.0, 0.3333, 0.4717], ["Si", 0.1667, 0.6667, 0.4307], ["Si", 0.3333, 0.0, 0.4307], ["Si", 0.1667, 0.1667, 0.4307], ["Si", 0.3333, 0.5, 0.4307], ["Si", 0.5, 0.8333, 0.4307], ["Si", 0.5, 0.3333, 0.4307], ["Si", 0.6667, 0.6667, 0.4307], ["Si", 0.8333, 0.0, 0.4307], ["Si", 0.6667, 0.1667, 0.4307], ["Si", 0.8333, 0.5, 0.4307], ["Si", 0.0, 0.8333, 0.4307], ["Si", 0.0, 0.3333, 0.4307], ["C", 1.0, 0.5, 0.4172], ["C", 0.1667, 0.8333, 0.4172], ["C", 0.0, 0.0, 0.4172], ["C", 0.1667, 0.3333, 0.4172], ["C", 0.3333, 0.6667, 0.4172], ["C", 0.3333, 0.1667, 0.4172], ["C", 0.5, 0.5, 0.4172], ["C", 0.6667, 0.8333, 0.4172], ["C", 0.5, 1.0, 0.4172], ["C", 0.6667, 0.3333, 0.4172], ["C", 0.8333, 0.6667, 0.4172], ["C", 0.8333, 0.1667, 0.4172], ["Si", 1.0, 0.5, 0.3761], ["Si", 0.1667, 0.8333, 0.3761], ["Si", 0.0, 0.0, 0.3761], ["Si", 0.1667, 0.3333, 0.3761], ["Si", 0.3333, 0.6667, 0.3761], ["Si", 0.3333, 0.1667, 0.3761], ["Si", 0.5, 0.5, 0.3761], ["Si", 0.6667, 0.8333, 0.3761], ["Si", 0.5, 1.0, 0.3761], ["Si", 0.6667, 0.3333, 0.3761], ["Si", 0.8333, 0.6667, 0.3761], ["Si", 0.8333, 0.1667, 0.3761], ["C", 0.1667, 0.6667, 0.3624], ["C", 0.3333, 0.0, 0.3624], ["C", 0.1667, 0.1667, 0.3624], ["C", 0.3333, 0.5, 0.3624], ["C", 0.5, 0.8333, 0.3624], ["C", 0.5, 0.3333, 0.3624], ["C", 0.6667, 0.6667, 0.3624], ["C", 0.8333, 0.0, 0.3624], ["C", 0.6667, 0.1667, 0.3624], ["C", 0.8333, 0.5, 0.3624], ["C", 0.0, 0.8333, 0.3624], ["C", 0.0, 0.3333, 0.3624], ["H", 0.1667, 0.6667, 0.3392], ["H", 0.3333, 0.0, 0.3392], ["H", 0.1667, 0.1667, 0.3392], ["H", 0.3333, 0.5, 0.3392], ["H", 0.5, 0.8333, 0.3392], ["H", 0.5, 0.3333, 0.3392], ["H", 0.6667, 0.6667, 0.3392], ["H", 0.8333, 0.0, 0.3392], ["H", 0.6667, 0.1667, 0.3392], ["H", 0.8333, 0.5, 0.3392], ["H", 0.0, 0.8333, 0.3392], ["H", 0.0, 0.3333, 0.3392], ["Si", 0.0009, 0.5051, 0.9998], ["Si", 0.1633, 0.8311, 0.0003], ["Si", 0.9925, 0.9953, 0.0012], ["Si", 0.1638, 0.3326, 0.9975], ["Si", 0.3314, 0.6673, 0.9998], ["Si", 0.3294, 0.1637, 0.9982], ["Si", 0.5005, 0.4948, 0.9988], ["Si", 0.6666, 0.832, 0.9986], ["Si", 0.4965, 0.9966, 0.9974], ["Si", 0.6654, 0.3292, 0.9998], ["Si", 0.8296, 0.6624, 0.0121], ["Si", 0.8306, 0.1663, 0.9989], ["C", 0.1663, 0.6676, 0.0143], ["C", 0.3313, 0.9985, 0.0125], ["C", 0.163, 0.1646, 0.0125], ["C", 0.3331, 0.4983, 0.012], ["C", 0.5002, 0.8327, 0.0127], ["C", 0.4977, 0.3294, 0.0131], ["C", 0.6627, 0.6642, 0.0141], ["C", 0.8295, 0.999, 0.0137], ["C", 0.663, 0.1627, 0.013], ["C", 0.8311, 0.4961, 0.015], ["C", 0.9979, 0.8312, 0.0154], ["C", 0.9989, 0.3348, 0.0123], ["Si", 0.1675, 0.6669, 0.0546], ["Si", 0.3338, 0.9999, 0.0538], ["Si", 0.1661, 0.1672, 0.0538], ["Si", 0.3327, 0.4988, 0.0536], ["Si", 0.5005, 0.8342, 0.0538], ["Si", 0.4986, 0.3317, 0.054], ["Si", 0.6643, 0.6664, 0.0557], ["Si", 0.8321, 0.0006, 0.0543], ["Si", 0.6651, 0.1649, 0.0539], ["Si", 0.833, 0.498, 0.0561], ["Si", 0.0009, 0.834, 0.0563], ["Si", 0.0004, 0.3335, 0.0537], ["C", 0.1667, 0.5, 0.0682], ["C", 0.3333, 0.8333, 0.0682], ["C", 0.1667, 1.0, 0.0682], ["C", 0.3333, 0.3333, 0.0682], ["C", 0.5, 0.6667, 0.0682], ["C", 0.5, 0.1667, 0.0682], ["C", 0.6667, 0.5, 0.0682], ["C", 0.8333, 0.8333, 0.0682], ["C", 0.6667, 1.0, 0.0682], ["C", 0.8333, 0.3333, 0.0682], ["C", 0.0, 0.6667, 0.0682], ["C", 0.0, 0.1667, 0.0682], ["Si", 0.1667, 0.5, 0.1093], ["Si", 0.3333, 0.8333, 0.1093], ["Si", 0.1667, 1.0, 0.1093], ["Si", 0.3333, 0.3333, 0.1093], ["Si", 0.5, 0.6667, 0.1093], ["Si", 0.5, 0.1667, 0.1093], ["Si", 0.6667, 0.5, 0.1093], ["Si", 0.8333, 0.8333, 0.1093], ["Si", 0.6667, 1.0, 0.1093], ["Si", 0.8333, 0.3333, 0.1093], ["Si", 0.0, 0.6667, 0.1093], ["Si", 0.0, 0.1667, 0.1093], ["C", 0.1667, 0.6667, 0.1229], ["C", 0.3333, 0.0, 0.1229], ["C", 0.1667, 0.1667, 0.1229], ["C", 0.3333, 0.5, 0.1229], ["C", 0.5, 0.8333, 0.1229], ["C", 0.5, 0.3333, 0.1229], ["C", 0.6667, 0.6667, 0.1229], ["C", 0.8333, 0.0, 0.1229], ["C", 0.6667, 0.1667, 0.1229], ["C", 0.8333, 0.5, 0.1229], ["C", 0.0, 0.8333, 0.1229], ["C", 0.0, 0.3333, 0.1229], ["Si", 0.1667, 0.6667, 0.1639], ["Si", 0.3333, 0.0, 0.1639], ["Si", 0.1667, 0.1667, 0.1639], ["Si", 0.3333, 0.5, 0.1639], ["Si", 0.5, 0.8333, 0.1639], ["Si", 0.5, 0.3333, 0.1639], ["Si", 0.6667, 0.6667, 0.1639], ["Si", 0.8333, 0.0, 0.1639], ["Si", 0.6667, 0.1667, 0.1639], ["Si", 0.8333, 0.5, 0.1639], ["Si", 0.0, 0.8333, 0.1639], ["Si", 0.0, 0.3333, 0.1639], ["C", 1.0, 0.5, 0.1774], ["C", 0.1667, 0.8333, 0.1774], ["C", 0.0, 0.0, 0.1774], ["C", 0.1667, 0.3333, 0.1774], ["C", 0.3333, 0.6667, 0.1774], ["C", 0.3333, 0.1667, 0.1774], ["C", 0.5, 0.5, 0.1774], ["C", 0.6667, 0.8333, 0.1774], ["C", 0.5, 1.0, 0.1774], ["C", 0.6667, 0.3333, 0.1774], ["C", 0.8333, 0.6667, 0.1774], ["C", 0.8333, 0.1667, 0.1774], ["Si", 1.0, 0.5, 0.2185], ["Si", 0.1667, 0.8333, 0.2185], ["Si", 0.0, 0.0, 0.2185], ["Si", 0.1667, 0.3333, 0.2185], ["Si", 0.3333, 0.6667, 0.2185], ["Si", 0.3333, 0.1667, 0.2185], ["Si", 0.5, 0.5, 0.2185], ["Si", 0.6667, 0.8333, 0.2185], ["Si", 0.5, 1.0, 0.2185], ["Si", 0.6667, 0.3333, 0.2185], ["Si", 0.8333, 0.6667, 0.2185], ["Si", 0.8333, 0.1667, 0.2185], ["C", 0.1667, 0.6667, 0.2322], ["C", 0.3333, 0.0, 0.2322], ["C", 0.1667, 0.1667, 0.2322], ["C", 0.3333, 0.5, 0.2322], ["C", 0.5, 0.8333, 0.2322], ["C", 0.5, 0.3333, 0.2322], ["C", 0.6667, 0.6667, 0.2322], ["C", 0.8333, 0.0, 0.2322], ["C", 0.6667, 0.1667, 0.2322], ["C", 0.8333, 0.5, 0.2322], ["C", 0.0, 0.8333, 0.2322], ["C", 0.0, 0.3333, 0.2322], ["H", 0.1667, 0.6667, 0.2554], ["H", 0.3333, 0.0, 0.2554], ["H", 0.1667, 0.1667, 0.2554], ["H", 0.3333, 0.5, 0.2554], ["H", 0.5, 0.8333, 0.2554], ["H", 0.5, 0.3333, 0.2554], ["H", 0.6667, 0.6667, 0.2554], ["H", 0.8333, 0.0, 0.2554], ["H", 0.6667, 0.1667, 0.2554], ["H", 0.8333, 0.5, 0.2554], ["H", 0.0, 0.8333, 0.2554], ["H", 0.0, 0.3333, 0.2554], ["La", 0.1049, 0.7348, 0.7949], ["O", 0.991, 0.5286, 0.9656], ["La", 0.6713, 0.9817, 0.9289], ["O", 0.9152, 0.3806, 0.869], ["O", 0.0061, 0.5127, 0.6304], ["O", 0.9232, 0.1475, 0.9078], ["La", 0.873, 0.3312, 0.7962], ["O", 0.2594, 0.8517, 0.8745], ["O", 0.0074, 0.8835, 0.8098], ["O", 0.295, 0.1622, 0.8971], ["O", 0.859, 0.0867, 0.7886], ["O", 0.8867, 0.0933, 0.6906], ["O", 0.5197, 0.4986, 0.9635], ["O", 0.1119, 0.5276, 0.8094], ["O", 0.8046, 0.5176, 0.9142], ["La", 0.9235, 0.3258, 0.664], ["O", 0.6149, 0.1765, 0.9024], ["O", 0.9301, 0.3466, 0.7458], ["O", 0.4985, 0.9748, 0.6973], ["O", 0.6677, 0.3407, 0.6327], ["La", 0.7312, 0.119, 0.7287], ["O", 0.1652, 0.3326, 0.9618], ["O", 0.8295, 0.749, 0.7504], ["O", 0.9746, 0.9629, 0.9667], ["O", 0.4393, 0.2242, 0.83], ["La", 0.7616, 0.4958, 0.8675], ["O", 0.587, 0.7743, 0.817], ["La", 0.3666, 0.5359, 0.931], ["O", 0.3386, 0.5851, 0.7424], ["O", 0.1349, 0.5222, 0.6892], ["La", 0.1477, 0.5868, 0.8625], ["O", 0.4675, 0.7534, 0.909], ["Tm", 0.0641, 0.103, 0.797], ["O", 0.5137, 0.4817, 0.8916], ["O", 0.685, 0.3413, 0.9652], ["O", 0.6778, 0.1386, 0.8276], ["La", 0.8503, 0.5224, 0.7316], ["La", 0.1086, 0.1149, 0.9317], ["La", 0.7606, 0.7019, 0.8021], ["O", 0.3631, 0.8253, 0.7876], ["O", 0.138, 0.8257, 0.9654], ["Tm", 0.5649, 0.718, 0.866], ["O", 0.3314, 0.1741, 0.6314], ["O", 0.2028, 0.9828, 0.6866], ["O", 0.6944, 0.8219, 0.6282], ["O", 0.2045, 0.0723, 0.7637], ["O", 0.0823, 0.1376, 0.8438], ["O", 0.8497, 0.5303, 0.7855], ["La", 0.9158, 0.3669, 0.928], ["O", 0.7608, 0.7134, 0.8559], ["O", 0.8305, 0.1412, 0.6297], ["La", 0.4485, 0.2512, 0.7796], ["O", 0.867, 0.6848, 0.6287], ["O", 0.3495, 0.5484, 0.85], ["La", 0.1148, 0.1061, 0.6591], ["O", 0.9976, 0.8598, 0.9121], ["La", 0.3507, 0.5729, 0.7974], ["La", 0.332, 0.5163, 0.6638], ["O", 0.1574, 0.5547, 0.9124], ["La", 0.1191, 0.7252, 0.6636], ["Tm", 0.6095, 0.9638, 0.7941], ["La", 0.5223, 0.3021, 0.9296], ["La", 0.2745, 0.8056, 0.9291], ["La", 0.3268, 0.3137, 0.859], ["O", 0.7279, 0.2751, 0.6922], ["La", 0.0509, 0.9113, 0.7282], ["O", 0.3248, 0.6727, 0.9647], ["O", 0.3292, 0.6818, 0.6316], ["La", 0.5907, 0.6491, 0.7339], ["O", 0.6745, 0.8173, 0.9635], ["O", 0.2059, 0.3237, 0.782], ["O", 0.2264, 0.2882, 0.6905], ["O", 0.9844, 0.6602, 0.8462], ["O", 0.1539, 0.3241, 0.6314], ["O", 0.5096, 0.0096, 0.6321], ["La", 0.6986, 0.5749, 0.6631], ["O", 0.4891, 0.9864, 0.9617], ["La", 0.0497, 0.889, 0.8628], ["La", 0.6504, 0.9312, 0.6633], ["O", 0.652, 0.9483, 0.8736], ["La", 0.8657, 0.1427, 0.8599], ["La", 0.3583, 0.8106, 0.735], ["La", 0.1488, 0.36, 0.7328], ["O", 0.9226, 0.684, 0.6916], ["O", 0.6267, 0.4746, 0.7118], ["O", 0.4981, 0.5013, 0.6305], ["O", 0.8279, 0.1644, 0.9638], ["O", 0.5366, 0.5058, 0.7815], ["O", 0.3258, 0.1671, 0.9628], ["La", 0.4907, 0.0573, 0.8621], ["O", 0.5999, 0.881, 0.7498], ["O", 0.6135, 0.1661, 0.7679], ["La", 0.4848, 0.1537, 0.6686], ["O", 0.566, 0.6955, 0.6846], ["La", 0.8794, 0.7099, 0.9467], ["O", 0.1652, 0.8747, 0.6275], ["O", 0.1103, 0.7417, 0.7434]]}, "definitions": "The barrier for holes is the channel's valence edge less the insulator's, and that for electrons is the insulator's conduction edge less the channel's. By our own rule, the glass's valence edge passes over one filled level for every 20 anions, which in oxides usually puts it 0.2 to 0.7 eV under the highest, and with nitrogen can put it further. Its conduction edge passes over up to as many empty levels that are spread over fewer than ten atoms.", "notes_on_the_results": {"caveats": ["Half or more of this design's stacks partly crystallised, so its mean barriers aren't those of a wholly amorphous insulator."]}, "run_times": ["r²SCAN and HSE06 on the channel's crystal in our DFT code (8 atoms): 8 s on 16 vCPUs (Intel Xeon).", "melt, quench and vibrations of the glass with PET-MAD, 6 runs (95 atoms): 990 to 1,668 s each on 4 vCPUs (AMD EPYC, Intel Xeon).", "r²SCAN relaxation of the glass in our DFT code, 6 runs (95 atoms): 172 to 1,456 s each on 16 vCPUs (AMD EPYC, Intel Xeon).", "levels of the glass in our DFT code, once with HSE06 and twice with dielectric-dependent PBE0, 6 runs (95 atoms): 275 to 495 s each on 16 vCPUs (AMD EPYC, Intel Xeon).", "melt and quench of the insulator on the channel with PET-MAD, 10 runs (265 atoms): 951 to 2,254 s each on 16 vCPUs (AMD EPYC, Intel Xeon).", "r²SCAN relaxation of the stack in our DFT code, 10 runs (361 atoms): 263 to 1,034 s each on 16 vCPUs (AMD EPYC, Intel Xeon)."]}